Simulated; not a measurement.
{"formula": "AgGa6Sn", "space_group": "P-1", "property": "optical response and colour of a metal", "method": {"name": "r²SCAN", "program": "dft", "known_error": "In our tests on 21 metals, its reflectance near 633 nm missed the measured one by 4 percentage points in the median, but by 19 to 28 in copper, TiN and AuAl₂, and in an earlier test by 38 in VN."}, "notes": ["The spectrum is that of independent particles, without local fields or spin–orbit coupling. The free electrons' damping isn't calculated, but taken as 0.1 eV. The transitions between bands are smeared by 0.1 eV, and their lifetimes, which would smooth peaks and dips, are left out.", "A reflectance is a flat surface's at normal incidence, and the colour is that of its mirror reflection in daylight. They and ε are means over polarisations. The film is free-standing and has that mean ε, and the sunlight is AM1.5G. The sphere is far smaller than the wavelength, and a value for a range is a mean over photon energy. The dip is the lowest clear local minimum from 390 to 750 nm, and its place is only rough.", "The lowest plasmon is taken as the first energy at which ε₁ rises through zero with an ε₂ under 2, or under 5 if that zero is sharp. The strongest peak of energy loss can lie far higher. Over 8 eV ε₁ often grazes zero, so the plasmon can be many eV wide, and another zero could have counted. Its energy hasn't been tested against measurement.", "The remaining notes are on the crystal's structure and ground state.", "r²SCAN puts grey tin, the reference for Sn, about 0.1 eV per atom too far below white tin, the metal (against the real difference in Mehl et al., arXiv:2010.07168). So a metal's formation energy can be about 0.1 eV too high for each Sn atom, as our fit to measured intermetallics also finds, with a wide scatter. That changes its energy above the hull only where elemental Sn is a competing phase."], "values": {"unscreened_plasma_energy_of_free_electrons_eV": 8.5, "least_unscreened_plasma_energy_over_polarisations_eV": 7.49, "polarisation_of_plasmon_and_onset": "in the direction in which the crystal conducts best", "lowest_plasmon_eV": 12.95, "interband_onset_eV": null, "reflectance_percent": {"450 nm": 82, "550 nm": 81, "633 nm": 79, "650 nm": 79}, "permittivity_at_633_nm": {"ε1": -29, "ε2": 31}, "dip_in_reflectance": {"wavelength_nm": 650, "reflectance_percent": 79}, "interband_ε2": {"0.5 eV": 169, "0.75 eV": 80, "1 eV": 46, "1.25 eV": 38, "1.5 eV": 33, "2 eV": 30, "3 eV": 11, "5 eV": 2.1}, "plasmonic_quality_−ε1/ε2_at_633_nm": 0.92, "colour_CIELAB": {"L*": 92, "a*": -1, "b*": -1, "C*": 1}, "sunlight_absorbed_by_an_opaque_piece_percent": 16, "daylight_through_a_10_nm_film_percent": 10, "width_of_hyperbolic_range_eV": 0.0, "absorption_of_a_small_sphere_in_water_um2_per_um3": {"400 to 700 nm": 5.6, "700 to 1350 nm": 1.7}, "mean_interband_ε2_from_800_to_2500_nm": 63}, "structure": {"cell": {"a": 4.444, "b": 5.49, "c": 6.824, "alpha": 91.43, "beta": 90.91, "gamma": 69.9}, "sites": [["Ag", "1a", 0, 0, 0], ["Ga", "2i", 0.2424, 0.8949, 0.6398], ["Ga", "2i", 0.2794, 0.3716, 0.0996], ["Ga", "2i", 0.4461, 0.773, 0.2635], ["Sn", "1g", 0, 0.5, 0.5]], "relaxed_in": "r²SCAN", "starting_structure": "a calculated one from the Alexandria database"}, "ground_state": {"method": "r²SCAN", "program": "dft", "energy_above_hull_meV_per_atom": 133, "magnetic_order": "none"}, "notes_on_the_results": {"notes": ["The free electrons' plasma energy is 8.50 eV (9.2 at 24° from b, 8.7 at 47° from a and 7.5 at 25° from c). The plasmon is given for light polarised in the direction in which the crystal conducts best. With the transitions between bands, the lowest plasmon lies at 12.95 eV, where that polarisation's ε₁ rises through zero and ε₂, with the free electrons' part, is 0.30.", "For light polarised in the direction in which the crystal conducts best, the ε₂ of the transitions between bands is already over 1 at 0.3 eV, the lowest energy that is looked at, so no onset is given. A clear window, in which it stays under 1 just above the plasmon, is looked for only where the plasmon lies under 5 eV.", "At 633 nm, depending on the polarisation, the reflectance runs from 74 to 83%, a contrast of 9 points.", "The absorption of a small sphere of it in water has no strong, clear peak between 0.5 and 5 eV, but rises to 62 μm² per μm³ by 5 eV. The sphere's plasmon needs ε₁ near −3.5 and a small ε₂."]}, "run_times": {"this_property": ["r²SCAN single point with independent-particle optics (8 atoms, 384 k-points, 103 bands, k·p interpolation between the k-points): 82 s on 16 vCPUs (AMD EPYC)."]}}